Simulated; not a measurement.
{"formula": "AuNb(PO4)2", "space_group": "C2/m", "property": "elastic stiffness", "method": {"name": "r²SCAN, from the stresses under small strains with the atoms relaxed, at 0 K", "program": "dft", "known_error": "In our tests of r²SCAN on semiconductors and insulators without moments, the bulk modulus was typically 6% from the measured one (167 crystals), and the shear modulus 4%, mostly too high (57)."}, "notes": ["The values leave out spin–orbit coupling.", "The remaining notes are on the crystal's structure and ground state.", "In our tests on compounds of Rh, Ir, Pd, Pt or Au with oxygen or a halogen, the gap in r²SCAN was typically 30 to 50% narrower than HSE06's, which may itself be too wide.", "With spin–orbit coupling a gap in r²SCAN is usually too narrow, so it needn't be nearer the real one than the gap without."], "caution": "Some of these results are doubtful; see the notes after them.", "values": {"bulk_modulus_GPa": null, "shear_modulus_GPa": null, "young_modulus_GPa": null, "poisson_ratio": null, "elastically_stable": null, "elastic_constants_GPa": null, "density_g_per_cm3": 4.12}, "structure": {"cell": {"a": 8.915, "b": 5.263, "c": 8.488, "beta": 103.99}, "sites": [["Au", "2a", 0, 0, 0], ["Nb", "2c", 0, 0, 0.5], ["P", "4i", 0.2963, 0, 0.2965], ["O", "4i", 0.1764, 0, 0.4017], ["O", "4i", 0.2245, 0, 0.118], ["O", "8j", 0.0998, 0.2649, 0.6534]], "relaxed_in": "r²SCAN", "starting_structure": "a calculated one from the Alexandria database"}, "ground_state": {"method": "r²SCAN", "program": "dft", "energy_above_hull_meV_per_atom": 30, "magnetic_order": "none"}, "notes_on_the_results": {"notes": ["A strain of about 1% moves atoms by up to 0.23 Å, too far for the stresses to be taken as linear in it, so there are no reliable elastic constants. The crystal is very soft along that motion, or unstable. Atoms of the site O3, counting that element's sites in the structure's order, move furthest, one of them roughly along [1−21], under the strain ε₂ = −1%, ε₄ = +1.5% (x along a and y in the plane of a and b).", "A linear fit to the stresses all the same gives, in GPa, C₁₁ = 113, C₁₂ = 37.1, C₁₃ = 32.6, C₂₂ = 96.2, C₂₃ = 21.8, C₃₃ = 57.6, C₄₄ = 1.3, C₅₅ = 44.5, C₆₆ = 16.7, C₁₅ = 30.9, C₂₅ = −0.8, C₃₅ = 42.3, C₄₆ = 13.1 (atoms relaxed under strains of about 1%, x along a and y in the plane of a and b). By those the crystal would be mechanically unstable. These numbers may be far off, and don't count as results."]}, "run_times": {"this_property": ["r²SCAN relaxation in a fixed cell for the elastic constants, 8 runs (12 atoms, 108 k-points): from 13 s (6 steps) to 31 s (10 steps) on 16 vCPUs, summing to 2.7 min."]}}